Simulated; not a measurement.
{"formula": "Sr3MgIn12", "space_group": "P4/mmm", "property": "relaxed structure and formation energy", "method": {"name": "r²SCAN", "program": "dft", "known_error": "On alloys and other crystals with few anions or none in our tests, it missed measured formation enthalpies by 0.05 eV per atom and volumes by 1.5% on average. Its competing phases and elements may have used any of our builds. Put on one zero, their energies agreed within 0.13 meV per atom in nine of ten, but about one magnetic run in fifty ended in another state."}, "notes": ["The hull is built from a list of measured and predicted phases of these elements, in the same method. Most of those were relaxed by a learned potential and then loosely by DFT, which in a few left the potential's cell as it was.", "The states at the Fermi level are averaged over about 0.1 eV.", "A label such as Sr1 counts that element's sites, in the structure's order.", "The formation energy is relative to fcc Sr (ferromagnetic in r²SCAN, unlike the real metal; the moments lower that metal by about 8 meV per Sr atom), hcp Mg and tetragonal In.", "Our list of phases has no other structure of this formula, so none was compared."], "values": {"formation_energy_eV_per_atom": -0.314, "energy_above_hull_meV_per_atom": 82, "cohesive_energy_eV_per_atom": 2.56, "band_gap_eV": 0.0, "states_at_fermi_level_per_eV_per_atom": 0.39, "unenhanced_sommerfeld_coefficient_mJ_per_K2_per_mol_of_atoms": 0.93, "density_g_per_cm3": 6.27, "volume_Å3_per_atom": 27.55, "magnetic_order": "none", "dimensions_of_bonding": 3, "is_polar": false, "nearest_neighbours_Å": {"In–In": 3.15, "Mg–In": 3.21, "Sr–In": 3.34}, "neighbours": {"Sr1": "12 In (4 at 3.34 and 8 at 3.46 Å) [cuboctahedron]", "Sr2": "12 In (4 at 3.39, 4 at 3.47 and 4 at 3.54 Å) [cuboctahedron]", "Mg": "12 In (8 at 3.21 and 4 at 3.34 Å) [cuboctahedron]", "In1": "4 Sr at 3.34 Å and 8 In at 3.46 Å [cuboctahedron]", "In2": "8 In at 3.21 Å and 4 Mg at 3.34 Å [cuboctahedron]", "In3": "4 In at 3.15 Å and 4 Sr at 3.39 Å", "In4": "8 In (2 at 3.15, 4 at 3.34 and 2 at 3.46 Å) and 4 Sr (2 at 3.46 and 2 at 3.54 Å) [cuboctahedron]", "In5": "2 Mg at 3.21 Å, 6 In (2 at 3.21 and 4 at 3.34 Å) and 2 Sr at 3.47 Å"}, "lowest_mixture_of_other_formulas": [{"formula": "SrIn4", "space_group": "I4/mmm", "share_of_atoms": 0.759, "formation_energy_eV_per_atom": -0.407, "structure_is_from": "the Materials Project"}, {"formula": "SrMgIn3", "space_group": "I-4m2", "share_of_atoms": 0.179, "formation_energy_eV_per_atom": -0.444, "structure_is_from": "the Materials Project"}, {"formula": "Mg3In4", "space_group": "Cmmm", "share_of_atoms": 0.062, "formation_energy_eV_per_atom": -0.123, "structure_is_by_analogy": true}], "energy_above_that_mixture_meV_per_atom": 82}, "structure": {"cell": {"a": 4.725, "c": 19.743}, "sites": [["Sr", "1a", 0, 0, 0], ["Sr", "2g", 0, 0, 0.2616], ["Mg", "1b", 0, 0, 0.5], ["In", "1c", 0.5, 0.5, 0], ["In", "1d", 0.5, 0.5, 0.5], ["In", "2h", 0.5, 0.5, 0.2333], ["In", "4i", 0, 0.5, 0.1279], ["In", "4i", 0, 0.5, 0.3903]], "relaxed_in": "r²SCAN", "before_relaxation": {"source": "a calculated one from the Alexandria database", "space_group": "P4/mmm", "cell": {"a": 4.853, "c": 18.914}, "sites": [["Sr", "1a", 0, 0, 0], ["Sr", "2g", 0, 0, 0.2592], ["Mg", "1b", 0, 0, 0.5], ["In", "1c", 0.5, 0.5, 0], ["In", "1d", 0.5, 0.5, 0.5], ["In", "2h", 0.5, 0.5, 0.249], ["In", "4i", 0, 0.5, 0.1286], ["In", "4i", 0, 0.5, 0.3884]]}}, "notes_on_the_results": {"notes": ["DFT reaches this structure both by itself and after a learned potential has taken the relaxation's first steps. No distortion of lower symmetry was looked for, except any that an order of spins or orbitals brings, so the crystal may be unstable against one.", "No moments survive from a start with parallel spins."]}, "run_times": {"relaxation_and_ground_state": ["The learned potential PET-MAD, first guess at the structure, which DFT may not use (16 atoms): 11 s on 4 vCPUs (AMD EPYC).", "r²SCAN single point, 4 runs (16 atoms): from 25 s (72 k-points, light settings) to 47 s (32 k-points, spin-polarised) on 4 vCPUs (Intel Xeon), summing to 2.4 min.", "r²SCAN single point (16 atoms, 256 k-points): 18 s on 16 vCPUs (Intel Xeon).", "r²SCAN relaxation, 2 runs (16 atoms, 98 k-points, 7 steps): 11 to 21 s each on 16 vCPUs (AMD EPYC).", "r²SCAN relaxation (16 atoms, 32 k-points, 4 steps): 33 s on 4 vCPUs (Intel Xeon).", "r²SCAN single point with band energies (16 atoms, 98 k-points, bands at 75 k-points): 28 s on 16 vCPUs (Intel Xeon).", "Together these used 33 vCPU-minutes."]}}